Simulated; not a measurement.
{"formula": "Ba3BP3O12", "space_group": "Ibca", "property": "infrared spectrum", "method": {"name": "r²SCAN, from the harmonic vibrations at Γ and the Born charges", "program": "dft", "known_error": "In our tests of r²SCAN on 200 measured infrared and Raman lines of 41 crystals, half of the frequencies were within 1.6% and nine in ten within 7%, soft ones worst, but no intensity was compared with a measurement."}, "notes": ["By symmetry, the optical modes are 27Ag + 29B1g + 28B2g + 30B3g, seen in Raman spectra alone; 28B1u + 27B2u + 29B3u, seen in infrared spectra alone; and 27Au, seen in neither.", "Only a few kinds of bond are examined in naming a mode's motion, so it may also stretch others.", "The lines are at their harmonic, transverse frequencies. Stability away from Γ wasn't calculated. Intensities are areas, averaged over directions and for a mole of the formula as it's written. A relative one has the largest as 100, and is null where symmetry forbids the line. Brackets give the direction of the field that is absorbed. Only the main shares of the kinetic energy are given.", "The remaining notes are on the crystal's structure and ground state.", "The gap in r²SCAN is typically 20 to 30% too narrow, by our tests."], "values": {"infrared_active_lines": 84, "strongest_line_cm-1": 1109, "its_intensity_km_per_mol": 1940, "total_intensity_km_per_mol": 12894, "highest_polar_longitudinal_frequency_cm-1": 1191, "lines": [{"frequency_cm-1": 28, "symmetry": "B3g", "relative_intensity": null, "raman_active": true, "kinetic_energy": "Ba 66%, O 26%"}, {"frequency_cm-1": 33, "symmetry": "B2g", "relative_intensity": null, "raman_active": true, "kinetic_energy": "Ba 81%, O 16%"}, {"frequency_cm-1": 42, "symmetry": "B2u (∥ b)", "relative_intensity": 0, "raman_active": false, "kinetic_energy": "Ba 67%, O 25%"}, {"frequency_cm-1": 44, "symmetry": "B3u (∥ a)", "relative_intensity": 0, "raman_active": false, "kinetic_energy": "Ba 55%, O 34%"}, {"frequency_cm-1": 53, "symmetry": "B1u (∥ c)", "relative_intensity": 4, "raman_active": false, "kinetic_energy": "Ba 57%, O 32%"}, {"frequency_cm-1": 53, "symmetry": "B1g", "relative_intensity": null, "raman_active": true, "kinetic_energy": "Ba 84%"}, {"frequency_cm-1": 57, "symmetry": "B3u (∥ a)", "relative_intensity": 0, "raman_active": false, "kinetic_energy": "Ba 69%, O 26%"}, {"frequency_cm-1": 57, "symmetry": "B2u (∥ b)", "relative_intensity": 0, "raman_active": false, "kinetic_energy": "Ba 72%, O 21%"}, {"frequency_cm-1": 58, "symmetry": "B3g", "relative_intensity": null, "raman_active": true, "kinetic_energy": "Ba 74%, O 18%"}, {"frequency_cm-1": 62, "symmetry": "Ag", "relative_intensity": null, "raman_active": true, "kinetic_energy": "Ba 91%"}, {"frequency_cm-1": 63, "symmetry": "B2u (∥ b)", "relative_intensity": 0, "raman_active": false, "kinetic_energy": "Ba 65%, O 31%"}, {"frequency_cm-1": 63, "symmetry": "Au", "relative_intensity": null, "raman_active": false, "kinetic_energy": "Ba 96%"}, {"frequency_cm-1": 64, "symmetry": "B1u (∥ c)", "relative_intensity": 0, "raman_active": false, "kinetic_energy": "Ba 77%, O 18%"}, {"frequency_cm-1": 66, "symmetry": "B3g", "relative_intensity": null, "raman_active": true, "kinetic_energy": "Ba 65%, O 25%"}, {"frequency_cm-1": 67, "symmetry": "B2g", "relative_intensity": null, "raman_active": true, "kinetic_energy": "Ba 71%, O 19%"}, {"frequency_cm-1": 67, "symmetry": "B1g", "relative_intensity": null, "raman_active": true, "kinetic_energy": "Ba 61%, O 28%"}, {"frequency_cm-1": 68, "symmetry": "B1g", "relative_intensity": null, "raman_active": true, "kinetic_energy": "O 50%, Ba 32%, P 15%"}, {"frequency_cm-1": 69, "symmetry": "Ag", "relative_intensity": null, "raman_active": true, "kinetic_energy": "Ba 68%, O 23%"}, {"frequency_cm-1": 70, "symmetry": "B3g", "relative_intensity": null, "raman_active": true, "kinetic_energy": "Ba 64%, O 25%"}, {"frequency_cm-1": 71, "symmetry": "B3u (∥ a)", "relative_intensity": 1, "raman_active": false, "kinetic_energy": "Ba 86%"}, {"frequency_cm-1": 78, "symmetry": "B1g", "relative_intensity": null, "raman_active": true, "kinetic_energy": "Ba 75%, O 19%"}, {"frequency_cm-1": 79, "symmetry": "B1u (∥ c)", "relative_intensity": 0, "raman_active": false, "kinetic_energy": "Ba 70%, O 22%"}, {"frequency_cm-1": 84, "symmetry": "B3g", "relative_intensity": null, "raman_active": true, "kinetic_energy": "Ba 53%, O 32%"}, {"frequency_cm-1": 88, "symmetry": "Au", "relative_intensity": null, "raman_active": false, "kinetic_energy": "Ba 75%, O 18%"}, {"frequency_cm-1": 93, "symmetry": "B2g", "relative_intensity": null, "raman_active": true, "kinetic_energy": "Ba 76%, O 18%"}, {"frequency_cm-1": 93, "symmetry": "B1u (∥ c)", "relative_intensity": 3, "raman_active": false, "kinetic_energy": "Ba 57%, O 32%"}, {"frequency_cm-1": 93, "symmetry": "Ag", "relative_intensity": null, "raman_active": true, "kinetic_energy": "Ba 87%"}, {"frequency_cm-1": 97, "symmetry": "B3u (∥ a)", "relative_intensity": 2, "raman_active": false, "kinetic_energy": "O 49%, Ba 40%"}, {"frequency_cm-1": 100, "symmetry": "B2g", "relative_intensity": null, "raman_active": true, "kinetic_energy": "Ba 78%, O 19%"}, {"frequency_cm-1": 101, "symmetry": "B1u (∥ c)", "relative_intensity": 0, "raman_active": false, "kinetic_energy": "Ba 67%, O 26%"}, {"frequency_cm-1": 102, "symmetry": "B1g", "relative_intensity": null, "raman_active": true, "kinetic_energy": "Ba 50%, O 40%"}, {"frequency_cm-1": 103, "symmetry": "Ag", "relative_intensity": null, "raman_active": true, "kinetic_energy": "Ba 89%"}, {"frequency_cm-1": 103, "symmetry": "B2u (∥ b)", "relative_intensity": 0, "raman_active": false, "kinetic_energy": "O 50%, Ba 39%"}, {"frequency_cm-1": 106, "symmetry": "B3g", "relative_intensity": null, "raman_active": true, "kinetic_energy": "O 66%, Ba 18%"}, {"frequency_cm-1": 107, "symmetry": "B3u (∥ a)", "relative_intensity": 0, "raman_active": false, "kinetic_energy": "O 62%, Ba 20%, P 18%"}, {"frequency_cm-1": 107, "symmetry": "Au", "relative_intensity": null, "raman_active": false, "kinetic_energy": "Ba 94%"}, {"frequency_cm-1": 109, "symmetry": "B3u (∥ a)", "relative_intensity": 3, "raman_active": false, "kinetic_energy": "Ba 48%, O 43%"}, {"frequency_cm-1": 110, "symmetry": "Au", "relative_intensity": null, "raman_active": false, "kinetic_energy": "O 57%, Ba 32%"}, {"frequency_cm-1": 111, "symmetry": "B1g", "relative_intensity": null, "raman_active": true, "kinetic_energy": "Ba 79%, O 16%"}, {"frequency_cm-1": 113, "symmetry": "B2g", "relative_intensity": null, "raman_active": true, "kinetic_energy": "O 51%, Ba 37%"}, {"frequency_cm-1": 114, "symmetry": "B3g", "relative_intensity": null, "raman_active": true, "kinetic_energy": "O 45%, Ba 43%"}, {"frequency_cm-1": 118, "symmetry": "B1u (∥ c)", "relative_intensity": 0, "raman_active": false, "kinetic_energy": "O 63%, Ba 28%"}, {"frequency_cm-1": 120, "symmetry": "B2g", "relative_intensity": null, "raman_active": true, "kinetic_energy": "O 60%, Ba 20%, P 18%"}, {"frequency_cm-1": 122, "symmetry": "Au", "relative_intensity": null, "raman_active": false, "kinetic_energy": "Ba 83%, O 16%"}, {"frequency_cm-1": 122, "symmetry": "B1u (∥ c)", "relative_intensity": 0, "raman_active": false, "kinetic_energy": "O 52%, Ba 34%"}, {"frequency_cm-1": 123, "symmetry": "B1g", "relative_intensity": null, "raman_active": true, "kinetic_energy": "O 47%, Ba 42%"}, {"frequency_cm-1": 124, "symmetry": "B2u (∥ b)", "relative_intensity": 4, "raman_active": false, "kinetic_energy": "O 69%, P 16%"}, {"frequency_cm-1": 124, "symmetry": "B3u (∥ a)", "relative_intensity": 3, "raman_active": false, "kinetic_energy": "O 47%, Ba 38%"}, {"frequency_cm-1": 129, "symmetry": "B3g", "relative_intensity": null, "raman_active": true, "kinetic_energy": "O 66%, Ba 18%, P 15%"}, {"frequency_cm-1": 132, "symmetry": "B2u (∥ b)", "relative_intensity": 0, "raman_active": false, "kinetic_energy": "O 59%, Ba 35%"}, {"frequency_cm-1": 138, "symmetry": "B3u (∥ a)", "relative_intensity": 2, "raman_active": false, "kinetic_energy": "O 66%, Ba 25%"}, {"frequency_cm-1": 139, "symmetry": "Ag", "relative_intensity": null, "raman_active": true, "kinetic_energy": "O 49%, Ba 34%, P 16%"}, {"frequency_cm-1": 139, "symmetry": "B1g", "relative_intensity": null, "raman_active": true, "kinetic_energy": "O 51%, Ba 36%"}, {"frequency_cm-1": 140, "symmetry": "Au", "relative_intensity": null, "raman_active": false, "kinetic_energy": "O 75%, P 25%"}, {"frequency_cm-1": 140, "symmetry": "B2g", "relative_intensity": null, "raman_active": true, "kinetic_energy": "O 76%"}, {"frequency_cm-1": 140, "symmetry": "B3g", "relative_intensity": null, "raman_active": true, "kinetic_energy": "O 62%, Ba 26%"}, {"frequency_cm-1": 146, "symmetry": "Ag", "relative_intensity": null, "raman_active": true, "kinetic_energy": "O 73%"}, {"frequency_cm-1": 149, "symmetry": "B2u (∥ b)", "relative_intensity": 0, "raman_active": false, "kinetic_energy": "O 89%"}, {"frequency_cm-1": 150, "symmetry": "B3g", "relative_intensity": null, "raman_active": true, "kinetic_energy": "O 52%, Ba 41%"}, {"frequency_cm-1": 151, "symmetry": "B3u (∥ a)", "relative_intensity": 8, "raman_active": false, "kinetic_energy": "O 59%, Ba 31%"}, {"frequency_cm-1": 153, "symmetry": "B2u (∥ b)", "relative_intensity": 17, "raman_active": false, "kinetic_energy": "O 54%, Ba 29%, P 16%"}, {"frequency_cm-1": 154, "symmetry": "B2g", "relative_intensity": null, "raman_active": true, "kinetic_energy": "O 78%"}, {"frequency_cm-1": 159, "symmetry": "B1u (∥ c)", "relative_intensity": 1, "raman_active": false, "kinetic_energy": "O 64%, Ba 23%"}, {"frequency_cm-1": 160, "symmetry": "Ag", "relative_intensity": null, "raman_active": true, "kinetic_energy": "O 78%, P 16%"}, {"frequency_cm-1": 161, "symmetry": "B2g", "relative_intensity": null, "raman_active": true, "kinetic_energy": "O 86%"}, {"frequency_cm-1": 163, "symmetry": "B1g", "relative_intensity": null, "raman_active": true, "kinetic_energy": "O 77%, Ba 16%"}, {"frequency_cm-1": 164, "symmetry": "B3u (∥ a)", "relative_intensity": 0, "raman_active": false, "kinetic_energy": "O 75%, Ba 15%"}, {"frequency_cm-1": 173, "symmetry": "B1u (∥ c)", "relative_intensity": 8, "raman_active": false, "kinetic_energy": "O 78%"}, {"frequency_cm-1": 180, "symmetry": "Ag", "relative_intensity": null, "raman_active": true, "kinetic_energy": "O 72%, P 21%"}, {"frequency_cm-1": 181, "symmetry": "Au", "relative_intensity": null, "raman_active": false, "kinetic_energy": "O 73%, P 23%"}, {"frequency_cm-1": 181, "symmetry": "B3g", "relative_intensity": null, "raman_active": true, "kinetic_energy": "O 77%"}, {"frequency_cm-1": 182, "symmetry": "B3g", "relative_intensity": null, "raman_active": true, "kinetic_energy": "O 84%"}, {"frequency_cm-1": 184, "symmetry": "B2u (∥ b)", "relative_intensity": 3, "raman_active": false, "kinetic_energy": "O 79%"}, {"frequency_cm-1": 184, "symmetry": "B3u (∥ a)", "relative_intensity": 2, "raman_active": false, "kinetic_energy": "O 76%"}, {"frequency_cm-1": 186, "symmetry": "B2g", "relative_intensity": null, "raman_active": true, "kinetic_energy": "O 80%"}, {"frequency_cm-1": 187, "symmetry": "B3g", "relative_intensity": null, "raman_active": true, "kinetic_energy": "O 80%"}, {"frequency_cm-1": 190, "symmetry": "Au", "relative_intensity": null, "raman_active": false, "kinetic_energy": "O 76%, P 18%"}, {"frequency_cm-1": 191, "symmetry": "B1g", "relative_intensity": null, "raman_active": true, "kinetic_energy": "O 71%, P 18%"}, {"frequency_cm-1": 194, "symmetry": "Ag", "relative_intensity": null, "raman_active": true, "kinetic_energy": "O 77%, P 19%"}, {"frequency_cm-1": 195, "symmetry": "B3u (∥ a)", "relative_intensity": 0, "raman_active": false, "kinetic_energy": "O 79%, P 16%"}, {"frequency_cm-1": 196, "symmetry": "B1u (∥ c)", "relative_intensity": 0, "raman_active": false, "kinetic_energy": "O 76%"}, {"frequency_cm-1": 197, "symmetry": "B2g", "relative_intensity": null, "raman_active": true, "kinetic_energy": "O 80%, P 18%"}, {"frequency_cm-1": 201, "symmetry": "B1g", "relative_intensity": null, "raman_active": true, "kinetic_energy": "O 75%, P 17%"}, {"frequency_cm-1": 201, "symmetry": "Au", "relative_intensity": null, "raman_active": false, "kinetic_energy": "O 75%, P 17%"}, {"frequency_cm-1": 206, "symmetry": "B2u (∥ b)", "relative_intensity": 1, "raman_active": false, "kinetic_energy": "O 79%"}, {"frequency_cm-1": 238, "symmetry": "Au", "relative_intensity": null, "raman_active": false, "kinetic_energy": "O 96%"}, {"frequency_cm-1": 242, "symmetry": "Ag", "relative_intensity": null, "raman_active": true, "kinetic_energy": "O 96%"}, {"frequency_cm-1": 248, "symmetry": "B1g", "relative_intensity": null, "raman_active": true, "kinetic_energy": "O 87%"}, {"frequency_cm-1": 258, "symmetry": "B1u (∥ c)", "relative_intensity": 0, "raman_active": false, "kinetic_energy": "O 83%, P 15%"}, {"frequency_cm-1": 259, "symmetry": "Au", "relative_intensity": null, "raman_active": false, "kinetic_energy": "O 87%"}, {"frequency_cm-1": 269, "symmetry": "Ag", "relative_intensity": null, "raman_active": true, "kinetic_energy": "O 85%"}, {"frequency_cm-1": 282, "symmetry": "B1g", "relative_intensity": null, "raman_active": true, "kinetic_energy": "O 83%"}, {"frequency_cm-1": 283, "symmetry": "B1u (∥ c)", "relative_intensity": 0, "raman_active": false, "kinetic_energy": "O 86%"}, {"frequency_cm-1": 298, "symmetry": "B1u (∥ c)", "relative_intensity": 0, "raman_active": false, "kinetic_energy": "O 82%, P 16%"}, {"frequency_cm-1": 301, "symmetry": "B2u (∥ b)", "relative_intensity": 0, "raman_active": false, "kinetic_energy": "O 85%"}, {"frequency_cm-1": 306, "symmetry": "B2g", "relative_intensity": null, "raman_active": true, "kinetic_energy": "O 83%, P 15%"}, {"frequency_cm-1": 306, "symmetry": "B3u (∥ a)", "relative_intensity": 0, "raman_active": false, "kinetic_energy": "O 87%"}, {"frequency_cm-1": 308, "symmetry": "B1g", "relative_intensity": null, "raman_active": true, "kinetic_energy": "O 82%, P 16%"}, {"frequency_cm-1": 311, "symmetry": "B3g", "relative_intensity": null, "raman_active": true, "kinetic_energy": "O 85%"}, {"frequency_cm-1": 313, "symmetry": "Ag", "relative_intensity": null, "raman_active": true, "kinetic_energy": "O 87%"}, {"frequency_cm-1": 319, "symmetry": "Au", "relative_intensity": null, "raman_active": false, "kinetic_energy": "O 83%"}, {"frequency_cm-1": 350, "symmetry": "B2u (∥ b)", "relative_intensity": 0, "raman_active": false, "kinetic_energy": "O 97%"}, {"frequency_cm-1": 352, "symmetry": "B2g", "relative_intensity": null, "raman_active": true, "kinetic_energy": "O 97%"}, {"frequency_cm-1": 365, "symmetry": "B3g", "relative_intensity": null, "raman_active": true, "kinetic_energy": "O 86%"}, {"frequency_cm-1": 368, "symmetry": "B3u (∥ a)", "relative_intensity": 3, "raman_active": false, "kinetic_energy": "O 86%"}, {"frequency_cm-1": 380, "symmetry": "B3g", "relative_intensity": null, "raman_active": true, "kinetic_energy": "O 90%"}, {"frequency_cm-1": 381, "symmetry": "B2u (∥ b)", "relative_intensity": 0, "raman_active": false, "kinetic_energy": "O 98%"}, {"frequency_cm-1": 386, "symmetry": "B3u (∥ a)", "relative_intensity": 0, "raman_active": false, "kinetic_energy": "O 90%"}, {"frequency_cm-1": 387, "symmetry": "B2g", "relative_intensity": null, "raman_active": true, "kinetic_energy": "O 96%"}, {"frequency_cm-1": 399, "symmetry": "B1g", "relative_intensity": null, "raman_active": true, "kinetic_energy": "O 87%"}, {"frequency_cm-1": 403, "symmetry": "B1u (∥ c)", "relative_intensity": 3, "raman_active": false, "kinetic_energy": "O 81%"}, {"frequency_cm-1": 417, "symmetry": "Ag", "relative_intensity": null, "raman_active": true, "kinetic_energy": "O 98%"}, {"frequency_cm-1": 420, "symmetry": "Au", "relative_intensity": null, "raman_active": false, "kinetic_energy": "O 99%"}, {"frequency_cm-1": 430, "symmetry": "Ag", "relative_intensity": null, "raman_active": true, "kinetic_energy": "O 98%"}, {"frequency_cm-1": 431, "symmetry": "Au", "relative_intensity": null, "raman_active": false, "kinetic_energy": "O 97%"}, {"frequency_cm-1": 435, "symmetry": "B1g", "relative_intensity": null, "raman_active": true, "kinetic_energy": "O 84%"}, {"frequency_cm-1": 440, "symmetry": "B1u (∥ c)", "relative_intensity": 0, "raman_active": false, "kinetic_energy": "O 89%"}, {"frequency_cm-1": 441, "symmetry": "B2g", "relative_intensity": null, "raman_active": true, "kinetic_energy": "O 94%"}, {"frequency_cm-1": 441, "symmetry": "B3u (∥ a)", "relative_intensity": 0, "raman_active": false, "kinetic_energy": "O 91%"}, {"frequency_cm-1": 449, "symmetry": "B2u (∥ b)", "relative_intensity": 5, "raman_active": false, "kinetic_energy": "O 92%"}, {"frequency_cm-1": 458, "symmetry": "B3g", "relative_intensity": null, "raman_active": true, "kinetic_energy": "O 93%"}, {"frequency_cm-1": 464, "symmetry": "B2g", "relative_intensity": null, "raman_active": true, "kinetic_energy": "O 91%"}, {"frequency_cm-1": 472, "symmetry": "B2u (∥ b)", "relative_intensity": 1, "raman_active": false, "kinetic_energy": "O 91%"}, {"frequency_cm-1": 487, "symmetry": "Au", "relative_intensity": null, "raman_active": false, "kinetic_energy": "O 91%"}, {"frequency_cm-1": 487, "symmetry": "Ag", "relative_intensity": null, "raman_active": true, "kinetic_energy": "O 91%"}, {"frequency_cm-1": 491, "symmetry": "B1g", "relative_intensity": null, "raman_active": true, "kinetic_energy": "O 90%"}, {"frequency_cm-1": 492, "symmetry": "B1u (∥ c)", "relative_intensity": 0, "raman_active": false, "kinetic_energy": "O 91%"}, {"frequency_cm-1": 502, "symmetry": "B3g", "relative_intensity": null, "raman_active": true, "kinetic_energy": "O 69%, P 25%"}, {"frequency_cm-1": 504, "symmetry": "B3u (∥ a)", "relative_intensity": 0, "raman_active": false, "kinetic_energy": "O 69%, P 25%"}, {"frequency_cm-1": 507, "symmetry": "Ag", "relative_intensity": null, "raman_active": true, "kinetic_energy": "O 85%"}, {"frequency_cm-1": 510, "symmetry": "Au", "relative_intensity": null, "raman_active": false, "kinetic_energy": "O 86%"}, {"frequency_cm-1": 520, "symmetry": "B2u (∥ b)", "relative_intensity": 0, "raman_active": false, "kinetic_energy": "O 71%, P 23%"}, {"frequency_cm-1": 521, "symmetry": "B3u (∥ a)", "relative_intensity": 0, "raman_active": false, "kinetic_energy": "O 70%, P 26%"}, {"frequency_cm-1": 524, "symmetry": "B3g", "relative_intensity": null, "raman_active": true, "kinetic_energy": "O 72%, P 25%"}, {"frequency_cm-1": 524, "symmetry": "B2g", "relative_intensity": null, "raman_active": true, "kinetic_energy": "O 75%, P 21%"}, {"frequency_cm-1": 530, "symmetry": "B3u (∥ a)", "relative_intensity": 0, "raman_active": false, "kinetic_energy": "O 76%, P 23%"}, {"frequency_cm-1": 531, "symmetry": "B3g", "relative_intensity": null, "raman_active": true, "kinetic_energy": "O 73%, P 25%"}, {"frequency_cm-1": 536, "symmetry": "B2u (∥ b)", "relative_intensity": 6, "raman_active": false, "kinetic_energy": "O 75%, P 24%"}, {"frequency_cm-1": 536, "symmetry": "B1g", "relative_intensity": null, "raman_active": true, "kinetic_energy": "O 78%, P 20%"}, {"frequency_cm-1": 537, "symmetry": "B1u (∥ c)", "relative_intensity": 0, "raman_active": false, "kinetic_energy": "O 80%, P 19%"}, {"frequency_cm-1": 538, "symmetry": "B2g", "relative_intensity": null, "raman_active": true, "kinetic_energy": "O 76%, P 21%"}, {"frequency_cm-1": 545, "symmetry": "Au", "relative_intensity": null, "raman_active": false, "kinetic_energy": "O 79%, P 19%"}, {"frequency_cm-1": 546, "symmetry": "Ag", "relative_intensity": null, "raman_active": true, "kinetic_energy": "O 79%, P 18%"}, {"frequency_cm-1": 554, "symmetry": "B1u (∥ c)", "relative_intensity": 32, "raman_active": false, "kinetic_energy": "O 70%, P 28%"}, {"frequency_cm-1": 558, "symmetry": "B1g", "relative_intensity": null, "raman_active": true, "kinetic_energy": "O 71%, P 27%"}, {"frequency_cm-1": 560, "symmetry": "Au", "relative_intensity": null, "raman_active": false, "kinetic_energy": "O 76%, P 22%"}, {"frequency_cm-1": 565, "symmetry": "B1u (∥ c)", "relative_intensity": 4, "raman_active": false, "kinetic_energy": "O 75%, P 24%"}, {"frequency_cm-1": 569, "symmetry": "B1g", "relative_intensity": null, "raman_active": true, "kinetic_energy": "O 80%, P 19%"}, {"frequency_cm-1": 569, "symmetry": "Ag", "relative_intensity": null, "raman_active": true, "kinetic_energy": "O 78%, P 20%"}, {"frequency_cm-1": 571, "symmetry": "B3g", "relative_intensity": null, "raman_active": true, "kinetic_energy": "O 66%, P 34%"}, {"frequency_cm-1": 575, "symmetry": "B2g", "relative_intensity": null, "raman_active": true, "kinetic_energy": "O 60%, P 29%"}, {"frequency_cm-1": 580, "symmetry": "B2u (∥ b)", "relative_intensity": 0, "raman_active": false, "kinetic_energy": "O 62%, P 29%"}, {"frequency_cm-1": 585, "symmetry": "B3u (∥ a)", "relative_intensity": 1, "raman_active": false, "kinetic_energy": "O 72%, P 28%"}, {"frequency_cm-1": 611, "symmetry": "B3u (∥ a)", "relative_intensity": 32, "raman_active": false, "kinetic_energy": "O 60%, P 36%"}, {"frequency_cm-1": 611, "symmetry": "B3g", "relative_intensity": null, "raman_active": true, "kinetic_energy": "O 62%, P 34%"}, {"frequency_cm-1": 619, "symmetry": "B2u (∥ b)", "relative_intensity": 22, "raman_active": false, "kinetic_energy": "O 59%, P 34%"}, {"frequency_cm-1": 626, "symmetry": "B1u (∥ c)", "relative_intensity": 0, "raman_active": false, "kinetic_energy": "O 88%"}, {"frequency_cm-1": 627, "symmetry": "B1g", "relative_intensity": null, "raman_active": true, "kinetic_energy": "O 88%"}, {"frequency_cm-1": 629, "symmetry": "B2g", "relative_intensity": null, "raman_active": true, "kinetic_energy": "O 61%, P 31%"}, {"frequency_cm-1": 637, "symmetry": "Au", "relative_intensity": null, "raman_active": false, "kinetic_energy": "O 82%"}, {"frequency_cm-1": 638, "symmetry": "Ag", "relative_intensity": null, "raman_active": true, "kinetic_energy": "O 83%"}, {"frequency_cm-1": 669, "symmetry": "B1u (∥ c)", "relative_intensity": 0, "raman_active": false, "kinetic_energy": "O 66%, P 33%"}, {"frequency_cm-1": 669, "symmetry": "B1g", "relative_intensity": null, "raman_active": true, "kinetic_energy": "O 66%, P 32%"}, {"frequency_cm-1": 676, "symmetry": "Ag", "relative_intensity": null, "raman_active": true, "kinetic_energy": "O 66%, P 34%"}, {"frequency_cm-1": 681, "symmetry": "Au", "relative_intensity": null, "raman_active": false, "kinetic_energy": "O 66%, P 33%"}, {"frequency_cm-1": 849, "symmetry": "Ag", "relative_intensity": null, "raman_active": true, "kinetic_energy": "O 54%, B 33%"}, {"frequency_cm-1": 850, "symmetry": "Au", "relative_intensity": null, "raman_active": false, "kinetic_energy": "O 55%, B 33%"}, {"frequency_cm-1": 875, "symmetry": "B1u (∥ c)", "relative_intensity": 2, "raman_active": false, "kinetic_energy": "O 44%, B 33%, P 24%", "motion": "stretches P–O"}, {"frequency_cm-1": 875, "symmetry": "B1g", "relative_intensity": null, "raman_active": true, "kinetic_energy": "O 43%, B 33%, P 23%", "motion": "stretches P–O"}, {"frequency_cm-1": 879, "symmetry": "B2g", "relative_intensity": null, "raman_active": true, "kinetic_energy": "O 62%, B 36%"}, {"frequency_cm-1": 880, "symmetry": "B2u (∥ b)", "relative_intensity": 0, "raman_active": false, "kinetic_energy": "O 62%, B 36%"}, {"frequency_cm-1": 880, "symmetry": "B3g", "relative_intensity": null, "raman_active": true, "kinetic_energy": "O 64%, B 23%", "motion": "stretches P–O"}, {"frequency_cm-1": 881, "symmetry": "B3u (∥ a)", "relative_intensity": 0, "raman_active": false, "kinetic_energy": "O 63%, B 24%", "motion": "stretches P–O"}, {"frequency_cm-1": 887, "symmetry": "B2u (∥ b)", "relative_intensity": 0, "raman_active": false, "kinetic_energy": "O 70%, B 20%", "motion": "stretches P–O"}, {"frequency_cm-1": 888, "symmetry": "B2g", "relative_intensity": null, "raman_active": true, "kinetic_energy": "O 71%, B 18%", "motion": "stretches P–O"}, {"frequency_cm-1": 914, "symmetry": "B3g", "relative_intensity": null, "raman_active": true, "kinetic_energy": "B 52%, O 47%", "motion": "stretches B–O"}, {"frequency_cm-1": 914, "symmetry": "B3u (∥ a)", "relative_intensity": 50, "raman_active": false, "kinetic_energy": "B 52%, O 47%", "motion": "stretches B–O"}, {"frequency_cm-1": 936, "symmetry": "B1g", "relative_intensity": null, "raman_active": true, "kinetic_energy": "O 72%, P 15%", "motion": "stretches P–O"}, {"frequency_cm-1": 939, "symmetry": "B1u (∥ c)", "relative_intensity": 70, "raman_active": false, "kinetic_energy": "O 73%", "motion": "stretches P–O"}, {"frequency_cm-1": 948, "symmetry": "B2u (∥ b)", "relative_intensity": 32, "raman_active": false, "kinetic_energy": "O 77%, P 19%", "motion": "stretches P–O"}, {"frequency_cm-1": 950, "symmetry": "B2g", "relative_intensity": null, "raman_active": true, "kinetic_energy": "O 78%, P 18%", "motion": "stretches P–O"}, {"frequency_cm-1": 950, "symmetry": "B3g", "relative_intensity": null, "raman_active": true, "kinetic_energy": "O 74%, P 19%", "motion": "stretches P–O"}, {"frequency_cm-1": 956, "symmetry": "B3u (∥ a)", "relative_intensity": 27, "raman_active": false, "kinetic_energy": "O 68%, P 23%", "motion": "stretches P–O"}, {"frequency_cm-1": 963, "symmetry": "B3g", "relative_intensity": null, "raman_active": true, "kinetic_energy": "O 50%, P 30%, B 20%", "motion": "stretches P–O"}, {"frequency_cm-1": 964, "symmetry": "B3u (∥ a)", "relative_intensity": 14, "raman_active": false, "kinetic_energy": "O 56%, P 29%", "motion": "stretches P–O"}, {"frequency_cm-1": 983, "symmetry": "Ag", "relative_intensity": null, "raman_active": true, "kinetic_energy": "O 77%, P 23%", "motion": "stretches P–O"}, {"frequency_cm-1": 987, "symmetry": "Au", "relative_intensity": null, "raman_active": false, "kinetic_energy": "O 75%, P 24%", "motion": "stretches P–O"}, {"frequency_cm-1": 1017, "symmetry": "Au", "relative_intensity": null, "raman_active": false, "kinetic_energy": "O 83%", "motion": "stretches P–O"}, {"frequency_cm-1": 1025, "symmetry": "Ag", "relative_intensity": null, "raman_active": true, "kinetic_energy": "O 82%", "motion": "stretches P–O"}, {"frequency_cm-1": 1027, "symmetry": "B1u (∥ c)", "relative_intensity": 42, "raman_active": false, "kinetic_energy": "O 57%, B 33%", "motion": "stretches B–O and P–O"}, {"frequency_cm-1": 1030, "symmetry": "B1g", "relative_intensity": null, "raman_active": true, "kinetic_energy": "O 61%, B 33%", "motion": "stretches B–O and P–O"}, {"frequency_cm-1": 1058, "symmetry": "B2g", "relative_intensity": null, "raman_active": true, "kinetic_energy": "O 57%, P 39%", "motion": "stretches P–O"}, {"frequency_cm-1": 1065, "symmetry": "B3u (∥ a)", "relative_intensity": 2, "raman_active": false, "kinetic_energy": "O 54%, P 38%", "motion": "stretches P–O"}, {"frequency_cm-1": 1065, "symmetry": "B2u (∥ b)", "relative_intensity": 15, "raman_active": false, "kinetic_energy": "O 66%, P 25%", "motion": "stretches P–O"}, {"frequency_cm-1": 1068, "symmetry": "B3g", "relative_intensity": null, "raman_active": true, "kinetic_energy": "O 55%, P 41%", "motion": "stretches P–O"}, {"frequency_cm-1": 1068, "symmetry": "B1u (∥ c)", "relative_intensity": 35, "raman_active": false, "kinetic_energy": "O 58%, P 39%", "motion": "stretches P–O"}, {"frequency_cm-1": 1070, "symmetry": "B2u (∥ b)", "relative_intensity": 15, "raman_active": false, "kinetic_energy": "O 55%, P 43%", "motion": "stretches P–O"}, {"frequency_cm-1": 1077, "symmetry": "Au", "relative_intensity": null, "raman_active": false, "kinetic_energy": "O 57%, P 42%", "motion": "stretches P–O"}, {"frequency_cm-1": 1078, "symmetry": "B2g", "relative_intensity": null, "raman_active": true, "kinetic_energy": "O 56%, B 31%", "motion": "stretches B–O and P–O"}, {"frequency_cm-1": 1079, "symmetry": "B1g", "relative_intensity": null, "raman_active": true, "kinetic_energy": "O 55%, P 45%", "motion": "stretches P–O"}, {"frequency_cm-1": 1090, "symmetry": "B2u (∥ b)", "relative_intensity": 3, "raman_active": false, "kinetic_energy": "O 58%, P 25%, B 17%", "motion": "stretches P–O"}, {"frequency_cm-1": 1093, "symmetry": "Ag", "relative_intensity": null, "raman_active": true, "kinetic_energy": "O 64%, P 20%, B 16%", "motion": "stretches P–O"}, {"frequency_cm-1": 1098, "symmetry": "B2g", "relative_intensity": null, "raman_active": true, "kinetic_energy": "O 60%, P 21%, B 19%", "motion": "stretches P–O and B–O"}, {"frequency_cm-1": 1098, "symmetry": "Au", "relative_intensity": null, "raman_active": false, "kinetic_energy": "O 64%, B 32%", "motion": "stretches B–O"}, {"frequency_cm-1": 1099, "symmetry": "B3g", "relative_intensity": null, "raman_active": true, "kinetic_energy": "B 48%, O 46%", "motion": "stretches B–O"}, {"frequency_cm-1": 1103, "symmetry": "B3u (∥ a)", "relative_intensity": 21, "raman_active": false, "kinetic_energy": "O 50%, B 31%, P 19%", "motion": "stretches P–O and B–O"}, {"frequency_cm-1": 1109, "symmetry": "B2u (∥ b)", "relative_intensity": 100, "raman_active": false, "kinetic_energy": "O 46%, B 35%, P 19%", "motion": "stretches B–O and P–O"}, {"frequency_cm-1": 1112, "symmetry": "B1u (∥ c)", "relative_intensity": 0, "raman_active": false, "kinetic_energy": "O 64%, P 36%", "motion": "stretches P–O"}, {"frequency_cm-1": 1114, "symmetry": "B1g", "relative_intensity": null, "raman_active": true, "kinetic_energy": "O 74%, P 26%", "motion": "stretches P–O"}, {"frequency_cm-1": 1115, "symmetry": "Ag", "relative_intensity": null, "raman_active": true, "kinetic_energy": "O 56%, P 25%, B 20%", "motion": "stretches P–O"}, {"frequency_cm-1": 1118, "symmetry": "B1u (∥ c)", "relative_intensity": 0, "raman_active": false, "kinetic_energy": "O 67%, P 33%", "motion": "stretches P–O"}, {"frequency_cm-1": 1121, "symmetry": "B3g", "relative_intensity": null, "raman_active": true, "kinetic_energy": "O 55%, P 45%", "motion": "stretches P–O"}, {"frequency_cm-1": 1123, "symmetry": "B3u (∥ a)", "relative_intensity": 17, "raman_active": false, "kinetic_energy": "O 55%, P 43%", "motion": "stretches P–O"}, {"frequency_cm-1": 1123, "symmetry": "Ag", "relative_intensity": null, "raman_active": true, "kinetic_energy": "O 56%, P 43%", "motion": "stretches P–O"}, {"frequency_cm-1": 1124, "symmetry": "B2u (∥ b)", "relative_intensity": 4, "raman_active": false, "kinetic_energy": "O 54%, B 28%, P 18%", "motion": "stretches P–O and B–O"}, {"frequency_cm-1": 1126, "symmetry": "B3g", "relative_intensity": null, "raman_active": true, "kinetic_energy": "O 54%, P 43%", "motion": "stretches P–O"}, {"frequency_cm-1": 1126, "symmetry": "B1g", "relative_intensity": null, "raman_active": true, "kinetic_energy": "O 58%, P 42%", "motion": "stretches P–O"}, {"frequency_cm-1": 1127, "symmetry": "B2g", "relative_intensity": null, "raman_active": true, "kinetic_energy": "O 53%, P 29%, B 18%", "motion": "stretches P–O"}, {"frequency_cm-1": 1132, "symmetry": "Au", "relative_intensity": null, "raman_active": false, "kinetic_energy": "O 62%, P 38%", "motion": "stretches P–O"}, {"frequency_cm-1": 1135, "symmetry": "B1u (∥ c)", "relative_intensity": 3, "raman_active": false, "kinetic_energy": "O 55%, P 44%", "motion": "stretches P–O"}, {"frequency_cm-1": 1138, "symmetry": "B1g", "relative_intensity": null, "raman_active": true, "kinetic_energy": "O 55%, P 44%", "motion": "stretches P–O"}, {"frequency_cm-1": 1139, "symmetry": "Ag", "relative_intensity": null, "raman_active": true, "kinetic_energy": "O 70%, P 30%", "motion": "stretches P–O"}, {"frequency_cm-1": 1144, "symmetry": "Au", "relative_intensity": null, "raman_active": false, "kinetic_energy": "O 64%, P 35%", "motion": "stretches P–O"}, {"frequency_cm-1": 1155, "symmetry": "B3u (∥ a)", "relative_intensity": 28, "raman_active": false, "kinetic_energy": "O 50%, P 33%, B 16%", "motion": "stretches P–O"}, {"frequency_cm-1": 1169, "symmetry": "B2g", "relative_intensity": null, "raman_active": true, "kinetic_energy": "O 50%, P 30%, B 20%", "motion": "stretches P–O"}]}, "structure": {"cell": {"a": 7.094, "b": 14.318, "c": 22.33}, "sites": [["Ba", "8d", 0.25, 0.0676, 0], ["Ba", "16f", 0.1496, 0.1133, 0.3238], ["B", "8e", 0, 0.25, 0.0833], ["P", "8d", 0.25, 0.3226, 0], ["P", "16f", 0.1624, 0.1231, 0.1597], ["O", "16f", -0.0014, 0.1645, 0.1177], ["O", "16f", 0.0516, 0.0752, 0.2095], ["O", "16f", 0.0982, 0.1175, 0.4719], ["O", "16f", 0.1714, 0.2502, 0.5463], ["O", "16f", 0.2078, 0.2002, 0.8185], ["O", "16f", 0.2284, 0.0516, 0.878]], "relaxed_in": "r²SCAN", "starting_structure": "a measured one from the Crystallography Open Database"}, "ground_state": {"method": "r²SCAN", "program": "dft", "energy_above_hull_meV_per_atom": 3, "magnetic_order": "none"}, "notes_on_the_results": {"notes": ["The Born charges, as means over directions and each element's atoms, are 2.68 for Ba, 2.64 for B, 3.34 for P and −1.73 for O. A line's dipole needn't follow from the mean Born charges, since their principal values run from −2.89 to −0.99 for O."]}, "run_times": {"this_property": ["r²SCAN DFPT Γ-point phonons, permittivity and Born charges with their ground state (76 atoms, 12 k-points, further k-points of its own for the field's response): 11 min on 16 vCPUs (Intel Xeon)."]}}